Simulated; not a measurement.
{"what": "the F 1s, Si 2p and O 1s XPS lines at a defect", "defect": "a dangling bond on Si, backed by three C", "passivant": "F", "place": "0.7 Å into the 4H-SiC from interface 1, the Si face, (0001), of 4H-SiC under SiO₂", "stack": "SiO₂ on the polar faces of 4H-SiC (model 3)", "series": ["XPS lines: F on the dangling bonds in a stack of SiO₂ on the polar faces of 4H-SiC (model 3)"], "model": "The clean cell has 280 atoms and is 11.1 × 11.1 Å in the plane. It repeats 15 Å of 4H-SiC and 12 Å of amorphous SiO₂, with no vacuum. In the plane the 4H-SiC has r²SCAN's lattice constant (a = 3.078 Å). The film is one small, fully bonded network of about 2.2 g/cm³, which stands in for the glass. Interface 1 has 11 Si–O bonds to the film, with one C adatom on a hollow between three Si (the H3 site). Interface 2 has six C–Si and three C–O bonds to the film. The cell is one of 48 networks that were annealed by switching bonds under a model of springs, with eight H atoms on chosen sorts of site. The learned potential PET-MAD relaxed the lowest, and r²SCAN chose among eight for a low energy, a clean gap, a small field in the channel and a usual density. The cell was aged until 47 anneals and pushes with PET-MAD proposed nothing that r²SCAN put 0.01 eV lower. r²SCAN then relaxed its atoms and its period. A real interface has many local structures, and this is only one.", "method": "XPS binding energies by ΔSCF in VASP 6.6.1, with plane waves to 420 eV and PAW potentials, in the screened hybrid HSE06, the meta-GGA r²SCAN and the GGA PBEsol, each self-consistent. A binding energy is the total energy with one core electron taken from one atom, less the ground state's, with the atoms held. The valence electrons relax about the hole. The hole is spherical and has no spin, and the other core electrons are frozen, so there are no multiplets, spin–orbit splittings, satellites or widths. The structures were relaxed beforehand in our DFT code's HSE06. The runs have the one k-point (¼, ¼, ¼). The electron leaves the cell, and the hole's periodic images are removed by this study's own solution of Komsa and Pasquarello's model, with the layers' calculated optical permittivities. That leaves a lone hole at its nearest interface, with the thick layer on each side going on for ever, and with any layer of under 8.5 Å between them as it is. No layer has free carriers. The defect has the lowest form that a search found near its site, from starts that were built by rule or proposed by learned potentials. It's named as it was built, and its bonds show what it became. Only a few of the added and near atoms have a hole. Most near ones were picked for a bond to an added atom or for the largest change of their potential in our DFT code, so they aren't typical. Each charge has the spin that a search for lower electronic states found in our DFT code, and keeps it with the hole. Of the charges that stayed at the defect, those given are up to three that HSE06 has lowest as the Fermi level crosses the gap of 4H-SiC, with the one at its top, and the neutral one of a bare O vacancy. None under −4 was tried, and those over +4 only for some impurities and added protons. The defect's own images are removed by that model too, with static permittivities, and its cell is lined up with the clean stack at the far atoms. The PAW files are C, F, H, O and Si_GW. VASP's warning from BRMIX comes once, as a charged cell's run starts from neutral atoms' densities, and is harmless there. Where mixing didn't settle, a run went on by direct minimisation, and any error from FEXCP is that first try's.", "known_errors": "Against measurements, this study's HSE06 values (r²SCAN's at metals) were off on average by 0.32 eV (28.4%) in 55 shifts of atoms at interfaces or defects (with the right sign in 50 of the 51 of 0.3 eV or more), 0.33 eV (12.1%) in 16 shifts between layers (with the right sign in 16 of the 16 of 0.3 eV or more) and 0.42 eV (42% of a typical shift of 1 eV) in 38 lines counted from another element's or from a metal's Fermi level. Our marks are 25% with nine right signs in ten for each of the first two groups, and 0.5 eV for the third. By those, the first misses. Without GeO₂'s values, whose miss led us to change Ge's PAW file, the first group was 0.29 eV (26.6%) off, and the first misses. 49 more measured values have no calculated one. A measured peak's assignment to a bonding is itself often inferred, and some were measured on another shell, as Ga's and Ge's 3d. Of the shifts in the first two groups, Si's 36 were 0.20 eV (10.8%) off; O's 12 were 0.50 eV (32.1%) off. As a test of the frozen core, HSE06's shifts between gas molecules were set against all-electron ΔSCF in PySCF: F 1s was, on average over 9 shifts, 0.05 eV (3%) off, mostly too large; Si 2p was, on average over 5 shifts, 0.26 eV (12%) too large; O 1s was, on average over 15 shifts, 0.02 eV (1%) off. In r²SCAN, a cell of twice the area moved six shifts in three clean stacks by up to 0.04 eV (4% of a shift of 1 eV), and a 4 × 4 mesh of k-points by up to 0.01. A shift between two layers includes this model's interface dipole. Its error can only be judged from the band offsets, which have the functional's own error too. In our DFT code's HSE06 its barrier for holes from 4H-SiC into amorphous SiO₂, at its (0001) face, is 0.30 eV (11%) under the median of 4 laboratories' measurements, which span 1.1 eV. Over this study's defects the size checks average 0.02, 0.03 and 0.07 eV at charges 0, ±1 and ±2 (about 9, 3 and 6% of the initial-state changes), though far-reaching forms have none. At ±3 and ±4, where few have one, the correction for the defect's images averages 0.4 eV (25%). No higher charge has one, so those are the least sure. ", "conventions": "A shift is positive where the binding energy is higher, and counts from a layer's mean line in the clean stack: Si 2p from that of the 4H-SiC and O 1s from that of the amorphous SiO₂. A mean line is that of the layer's regular inner atoms, with their mean initial state and the mean screening of up to three of them. A shift's initial-state part is that of the core's Kohn–Sham level in the ground state, and its final-state part is the rest, which comes from how the hole is screened. Each binding energy is calculated as a difference from the same line in a gas, and put on an absolute scale by the measured F 1s at 694.23 eV in HF (as given in Huang, J. Chem. Theory Comput., 20, 7990, 2024), Si 2p at 107.3 eV in SiH₄ (as given in Ozaki, arXiv:1607.05544, 2016) and O 1s at 539.9 eV in H₂O (as given in Huang, J. Chem. Theory Comput., 20, 7990, 2024). A shift uses no measured value. The valence edge of 4H-SiC is its bulk's, at the layer's middle in the clean stack, in each functional's own bands, and a crystal's includes spin–orbit coupling. Its distance from this cell's last filled level is our DFT code's, with r²SCAN's for PBEsol. A measurement from the Fermi level is higher by that level's height over the edge. An IAO charge is an atom's charge in our DFT code's intrinsic atomic orbitals, in HSE06, without the hole. Atoms keep their numbers in the clean stack. A depth counts from the plane that divides two layers, which an interface's own atoms can lie on either side of. Interface 1 is the Si face, (0001), of 4H-SiC under SiO₂. Interface 2 is the C face, (000-1), of 4H-SiC under SiO₂. Added atoms follow the last. A change is an atom's binding energy with the defect, less its own in the clean stack. Places in Å count from the defect's centre, with z across the layers.", "mean_lines_of_the_clean_stack": [{"line": "Si 2p", "layer": "4H-SiC", "inner_atoms": 60, "of_which_a_hole_counts_in_the_mean": 1, "shift_eV": "the zero", "Si 2p binding energy from the valence edge of 4H-SiC, eV": {"HSE06": 99.23, "r²SCAN": 99.6, "PBEsol": 99.8}, "standard_deviation_of_their_initial_state_shifts_in_PBEsol_eV": 0.11, "slope_of_the_layer's_initial_state_shifts_along_z_in_PBEsol_eV_per_nm": -0.14, "part of the line that is screening by the other layers, in the continuum model, eV": 0.04}, {"line": "Si 2p", "layer": "amorphous SiO₂", "inner_atoms": 13, "of_which_a_hole_counts_in_the_mean": 3, "shift_eV": {"HSE06": 2.88, "r²SCAN": 2.94, "PBEsol": 2.74}, "Si 2p binding energy from the valence edge of 4H-SiC, eV": {"HSE06": 102.11, "r²SCAN": 102.54, "PBEsol": 102.54}, "standard_deviation_of_their_initial_state_shifts_in_PBEsol_eV": 0.11, "slope_of_the_layer's_initial_state_shifts_along_z_in_PBEsol_eV_per_nm": 0.19, "part of the line that is screening by the other layers, in the continuum model, eV": -0.18}, {"line": "O 1s", "layer": "amorphous SiO₂", "inner_atoms": 29, "of_which_a_hole_counts_in_the_mean": 3, "shift_eV": "the zero", "O 1s binding energy from the valence edge of 4H-SiC, eV": {"HSE06": 531.07, "r²SCAN": 531.56, "PBEsol": 531.79}, "standard_deviation_of_their_initial_state_shifts_in_PBEsol_eV": 0.1, "slope_of_the_layer's_initial_state_shifts_along_z_in_PBEsol_eV_per_nm": 0.19, "part of the line that is screening by the other layers, in the continuum model, eV": -0.16}], "the_same_atoms_in_the_clean_stack": [{"atom": "Si179", "place": "0.6 Å into the 4H-SiC from interface 1", "bonds_angstrom": {"H183": 1.482, "C153": 1.889, "C163": 1.898, "C165": 1.908}, "iao_charge": 0.9, "Si 2p shift, eV": {"HSE06": -0.06, "r²SCAN": -0.05, "PBEsol": -0.07}, "parts_of_PBEsol's_shift_eV": {"initial_state": -0.31, "final_state": 0.24}}, {"atom": "O231", "place": "2.9 Å into the amorphous SiO₂ from interface 1", "bonds_angstrom": {"Si217": 1.574, "Si191": 1.584}, "bond_angles_degrees": [155], "iao_charge": -0.95, "O 1s shift, eV": {"HSE06": -0.49, "r²SCAN": -0.47, "PBEsol": -0.5}, "parts_of_PBEsol's_shift_eV": {"initial_state": -0.45, "final_state": -0.05}}], "with_the_defect": [{"charge": "0", "net_spin_moment_mu_B": 0, "Fermi levels at which our DFT code's HSE06 has it lowest of the charges that stayed at the defect, in eV over the valence edge of 4H-SiC where that layer comes nearest, in a gap of 3.13 eV": [0.0, 3.13], "place": "0.1 Å into the amorphous SiO₂ from interface 1", "new_bonds_angstrom": {"Si179–F281": 1.6}, "atoms_with_a_hole": [{"atom": "F281", "which": "added", "place": "0.9 Å into the amorphous SiO₂ from interface 1", "bonds_angstrom": {"Si179": 1.6}, "iao_charge": -0.54, "F 1s binding energy from the valence edge of 4H-SiC, eV": {"HSE06": 684.14, "r²SCAN": 684.7, "PBEsol": 684.8}}, {"atom": "Si179", "which": "bonded to the added F", "place": "0.7 Å into the 4H-SiC from interface 1", "bonds_angstrom": {"F281": 1.6, "C153": 1.873, "C163": 1.882, "C165": 1.89}, "iao_charge": 1.34, "Si 2p shift, eV": {"HSE06": 0.83, "r²SCAN": 0.82, "PBEsol": 0.73}, "parts_of_PBEsol's_shift_eV": {"initial_state": 0.35, "final_state": 0.38}, "change_eV": {"HSE06": 0.88, "r²SCAN": 0.87, "PBEsol": 0.8}, "parts_of_PBEsol's_change_eV": {"initial_state": 0.66, "final_state": 0.14}}, {"atom": "O231", "which": "3.8 Å from the defect's centre", "place": "2.8 Å into the amorphous SiO₂ from interface 1", "bonds_angstrom": {"Si217": 1.573, "Si191": 1.583}, "bond_angles_degrees": [156], "iao_charge": -0.95, "O 1s shift, eV": {"HSE06": -0.54, "r²SCAN": -0.52, "PBEsol": -0.54}, "parts_of_PBEsol's_shift_eV": {"initial_state": -0.52, "final_state": -0.02}, "change_eV": {"HSE06": -0.05, "r²SCAN": -0.04, "PBEsol": -0.04}, "parts_of_PBEsol's_change_eV": {"initial_state": -0.06, "final_state": 0.02}}], "near_atoms_angstrom": {"F281": [0.0, -0.01, 0.8], "Si179": [0.0, 0.01, -0.8], "C165": [0.44, 1.78, -1.3], "C153": [1.32, -1.18, -1.39], "C163": [-1.68, -0.57, -1.41], "O271": [0.49, -2.87, 0.74], "O260": [-3.01, 0.57, 0.68], "Si178": [0.8, -2.92, -0.89], "Si177": [-2.98, 0.68, -0.94], "Si171": [3.04, -0.68, -0.74], "Si180": [-0.94, 2.99, -0.78], "Si172": [2.19, 2.32, -0.71], "O264": [3.18, -0.47, 0.89], "Si176": [-2.18, -2.41, -0.9], "Si191": [0.8, -2.79, 2.32], "Si150": [0.43, 1.76, -3.27], "Si138": [1.29, -1.2, -3.31], "Si148": [-1.69, -0.52, -3.34], "O231": [1.97, -1.8, 2.71]}, "PBEsol's initial-state changes of the near atoms' lines, with no hole, eV": {"Si179 2p": 0.66, "C165 1s": 0.02, "C153 1s": 0.03, "C163 1s": 0.03, "O271 1s": -0.06, "O260 1s": -0.03, "Si178 2p": 0.01, "Si177 2p": 0.02, "Si171 2p": 0.02, "Si180 2p": 0.02, "Si172 2p": 0.02, "O264 1s": -0.04, "Si176 2p": 0.03, "Si191 2p": -0.05, "Si150 2p": 0.05, "Si138 2p": 0.05, "Si148 2p": 0.05, "O231 1s": -0.06}}], "agreement_of_the_functionals_on_the_changes": {"margin": 0.1, "all methods": {"on_each_atom's_sign": {"agree": 1, "disagree": 0, "too_close_to_tell": 1}, "on_each_pair's_order": {"agree": 1, "disagree": 0}}, "r²SCAN against HSE06": {"on_each_atom's_sign": {"agree": 1, "disagree": 0, "too_close_to_tell": 1}, "on_each_pair's_order": {"agree": 1, "disagree": 0}, "mean_difference": 0.0, "mean_absolute_difference_as_percent_of_the_mean_size": 2.2, "mean_absolute_difference_in_changes_between_atoms_as_percent_of_their_mean_size": 2.2}, "PBEsol against HSE06": {"on_each_atom's_sign": {"agree": 1, "disagree": 0, "too_close_to_tell": 1}, "on_each_pair's_order": {"agree": 1, "disagree": 0}, "mean_difference": -0.035, "mean_absolute_difference_as_percent_of_the_mean_size": 9.7, "mean_absolute_difference_in_changes_between_atoms_as_percent_of_their_mean_size": 9.7}}, "median minutes for one hole on 32 CPUs, with each functional starting from the last one's orbitals": {"PBEsol": 2.9, "r²SCAN": 3.5, "HSE06": 18.2}, "run_times": ["single points of the ground state in VASP, in PBEsol, then r²SCAN, then HSE06, 2 runs (280 atoms): 1,972 to 2,518 s each on 32 vCPUs (AMD EPYC, Intel Xeon).", "single points with a core hole in VASP, in PBEsol, then r²SCAN, then HSE06, 12 runs (280 atoms): 1,056 to 1,922 s each on 32 vCPUs (AMD EPYC, Intel Xeon)."]}